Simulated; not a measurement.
{"formula": "Sc4Zn3Si", "space_group": "R-3m", "property": "relaxed structure and formation energy", "method": {"name": "r²SCAN", "program": "dft", "known_error": "On alloys and other crystals with few anions or none in our tests, it missed measured formation enthalpies by 0.05 eV per atom and volumes by 1.5% on average. Its competing phases and elements may have used any of our builds. Put on one zero, their energies agreed within 0.13 meV per atom in nine of ten, but about one magnetic run in fifty ended in another state."}, "notes": ["A learned potential took the relaxation's first steps, and DFT finished it. No distortion of lower symmetry was looked for, except any that an order of spins or orbitals brings, so the crystal may be unstable against one.", "The hull is built from a list of measured and predicted phases of these elements, in the same method. Most of those were relaxed by a learned potential and then loosely by DFT, which in a few left the potential's cell as it was.", "In our tests the cohesive energies of 22 transition metals missed by 0.4 eV per atom on average, and a compound carries its elements' errors in proportion.", "The states at the Fermi level are averaged over about 0.1 eV.", "A label such as Sc1 counts that element's sites, in the structure's order.", "The formation energy is relative to hcp Sc (ferromagnetic in r²SCAN, unlike the real metal; the moments lower that metal by about 40 meV per Sc atom), hcp Zn and diamond Si.", "Our list of phases has no other structure of this formula, so none was compared."], "values": {"formation_energy_eV_per_atom": -0.482, "energy_above_hull_meV_per_atom": 59, "cohesive_energy_eV_per_atom": 3.63, "band_gap_eV": 0.0, "states_at_fermi_level_per_eV_per_atom": 0.65, "unenhanced_sommerfeld_coefficient_mJ_per_K2_per_mol_of_atoms": 1.53, "density_g_per_cm3": 4.63, "volume_Å3_per_atom": 18.11, "magnetic_order": "none", "dimensions_of_bonding": 3, "is_polar": false, "nearest_neighbours_Å": {"Sc–Zn": 2.78, "Sc–Si": 2.82}, "neighbours": {"Sc1": "3 Si at 2.85 Å, 5 Zn (1 at 2.91, 3 at 2.93 and 1 at 2.98 Å) and 6 Sc (3 at 3.27 and 3 at 3.30 Å)", "Sc2": "7 Zn (1 at 2.78, 3 at 2.80 and 3 at 2.88 Å), 1 Si at 2.82 Å and 6 Sc (3 at 3.30 and 3 at 3.37 Å)", "Zn1": "8 Sc (6 at 2.88 and 2 at 2.91 Å) and 6 Zn at 3.23 Å", "Zn2": "8 Sc at 2.78 to 2.98 Å and 3 Zn at 3.23 Å", "Si": "8 Sc (2 at 2.82 and 6 at 2.85 Å) [cube]"}, "shortest_distances_of_other_pairs_Å": {"Zn–Si": 3.4}, "lowest_mixture_of_other_formulas": [{"formula": "ScZn", "space_group": "Pm-3m", "share_of_atoms": 0.417, "formation_energy_eV_per_atom": -0.407, "structure_is_from": "the Materials Project"}, {"formula": "Sc5Si3", "space_group": "P6_3/mcm", "share_of_atoms": 0.333, "formation_energy_eV_per_atom": -0.81, "structure_is_from": "the Materials Project"}, {"formula": "ScZn2", "space_group": "P6/mmm", "share_of_atoms": 0.25, "formation_energy_eV_per_atom": -0.407, "structure_is_by_analogy": true}], "energy_above_that_mixture_meV_per_atom": 59}, "structure": {"cell": {"a": 4.674, "c": 22.975}, "sites": [["Sc", "6c", 0, 0, 0.1266], ["Sc", "6c", 0, 0, 0.3772], ["Zn", "3a", 0, 0, 0], ["Zn", "6c", 0, 0, 0.2564], ["Si", "3b", 0, 0, 0.5]], "relaxed_in": "r²SCAN", "before_relaxation": {"source": "a calculated one from the Alexandria database", "space_group": "R-3m", "cell": {"a": 4.697, "c": 23.07}, "sites": [["Sc", "6c", 0, 0, 0.127], ["Sc", "6c", 0, 0, 0.3777], ["Zn", "3a", 0, 0, 0], ["Zn", "6c", 0, 0, 0.2565], ["Si", "3b", 0, 0, 0.5]]}}, "notes_on_the_results": {"notes": ["No lower state came from starting with parallel or opposed spins. The first, coarse run had moments, which died in the relaxation."]}, "run_times": {"relaxation_and_ground_state": ["The learned potential PET-MAD, first guess at the structure, which DFT may not use (8 atoms): 15 s on 4 vCPUs (AMD EPYC).", "r²SCAN single point, 9 runs (8 atoms): from 7 s (338 k-points, light settings) to 19 s (338 k-points, spin-polarised, light settings) on 4 vCPUs (AMD EPYC), summing to 1.9 min.", "r²SCAN single point, 2 runs (16 atoms, 169 k-points, spin-polarised, light settings): 7 s each on 16 vCPUs (AMD EPYC).", "r²SCAN relaxation, 2 runs (8 atoms, 256 k-points, spin-polarised, 5 steps): 12 s each on 16 vCPUs (AMD EPYC).", "r²SCAN single point with band energies (8 atoms, 338 k-points, bands at 154 k-points): 16 s on 4 vCPUs (AMD EPYC).", "Together these used 20 vCPU-minutes."]}}